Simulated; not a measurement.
{"formula": "La5Mg4Zn", "space_group": "P4/mmm", "property": "magnetic ground state among collinear orders", "method": {"name": "r²SCAN", "program": "dft", "known_error": "On metals with no moment on V to Ni or in an f shell in our tests, it told rightly whether a magnet has a net moment or is an antiferromagnet in 4 of 7, gave moments to 7 of 18 that have no magnetic order, and made weak magnets' moments several times too large. Its competing phases and elements may have used any of our builds. Put on one zero, their energies agreed within 0.13 meV per atom in nine of ten, but about one magnetic run in fifty ended in another state."}, "notes": ["The moments are spins alone, and a site's is that within a sphere whose radius is about 0.4 of its atom's shortest bond.", "A label such as La1 counts that element's sites, in the structure's order.", "The polarisation is averaged over about 0.1 eV."], "caution": "Some of these results are doubtful; see the notes after them.", "structure": {"cell": {"a": 3.909, "c": 19.944}, "sites": [["La", "1a", 0, 0, 0], ["La", "2g", 0, 0, 0.2039], ["La", "2g", 0, 0, 0.4146], ["Mg", "2h", 0.5, 0.5, 0.102], ["Mg", "2h", 0.5, 0.5, 0.3069], ["Zn", "1d", 0.5, 0.5, 0.5]], "relaxed_in": "r²SCAN", "starting_structure": "a calculated one from the Alexandria database"}, "values": {"magnetic_order": "ferrimagnetic", "kind_of_order_is_decided_in_this_method": false, "net_moment_μB_per_formula_unit": 0.0, "site_moments_μB": {"La1": 0.11, "La2": -0.11, "La3": 0.05}, "spin_polarisation_at_fermi_level_percent": 1, "list_of_orders": [{"order": "weak moments", "energy_meV_per_magnetic_atom": 0}, {"order": "no moments", "energy_meV_per_magnetic_atom": 3.4}]}, "ground_state": {"method": "r²SCAN", "program": "dft", "energy_above_hull_meV_per_atom": 2}, "notes_on_the_results": {"notes": ["By their coarse meshes of k-points, the list's energies can be several meV off.", "The magnetic order is undecided, since the lowest states are too close to rank with confidence. The values are for one of them. Spins are parallel out to 3.91 Å, and opposed in all of the La1–La2 pairs at 4.07 Å and in none of the La1–La1 pairs at 5.53 Å. DFT often gives a metal weak moments that the real one lacks, so this one's may not be real.", "This is the lowest state found from seven collinear starts. The list's distances and energies, per magnetic atom, are from rougher runs with fewer k-points, on the structure relaxed from parallel spins. With the full k-points, and relaxed only where that promised a gain, the best other state whose large spins aren't parallel, which has no moments, lies 3.7 meV per magnetic atom higher. The atoms that count as magnetic here are 3/5 of the La."]}}